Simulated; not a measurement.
{"series": "A molecule breaks one of a surface atom's bonds (the etchant: H₂O; the proton's relay: H₂O; the surface: amorphous Si₂N₂O with 1.7 NH₂, 3.4 OH and 3.4 NH per nm²; the site: 2; the atom's end groups: (OH); the atom's bonds to the solid: 3; the kind of bond: one to the solid)", "what_changes": "the bond", "about": "These values are gathered from the members' own records, and the series may have further members that aren't given here. A pair of members is compared in the methods that have both. The methods disagree on it if two put it in opposite orders, each by more than any stated margin, and it's otherwise too close to tell if one is within that margin. Signs are counted likewise. A percentage is null where the mean size is within the margin. Agreement between methods doesn't show that they're right.", "quantities": [{"quantity": "the barrier from the lowest earlier minimum on the surface to the saddle, in eV"}, {"quantity": "the largest rise on the whole way from the reactants to the products, any desorption included, in eV"}, {"quantity": "the saddle's energy from the gas, in eV"}, {"quantity": "the adsorption energy, in eV", "methods_and_checks": ["Plane-wave PAW DFT on slabs in VASP 6.6.1, with no zero-point terms. A learned potential proposed the structures, r²SCAN+rVV10 converged them, and any other method is a single point on those. Where 17 saddles from the same search were set against experiments, mostly for small molecules on silicon and metals, r²SCAN+rVV10's energy from the gas was off by 0.38 eV on average (70% of their mean size), and too low in 16. Against seven measured activation energies of eliminations from silanes, halodisilanes and germanes in the gas, r²SCAN+rVV10 with zero-point terms was off by 0.18 eV on average (8%), and missed our mark on the changes between like reactions (0.28 eV off, or about 100% of their mean size). On those molecules ωB97M-V (7%) and CCSD(T) (5%) met our marks. The highest step of one atom's removal didn't predict the measured activation energies of eight whole etches of Si and SiO₂, and missed our mark. Three of those, all by halogens or their atoms, had a stage for which no path to a stable product was found, and the other five were off by 0.8 eV on average (about 80%). These checks, and any counts of repeated searches, are from calculations in our DFT code, another code. The quickest 26 of 28 steps that were searched afresh in both codes had the same sort of outcome, though in one a search found only a part of the path. Their r²SCAN+rVV10 barriers and other energies differed by a mean 0.018 eV (under 2%), and by at most 0.05 eV but for two reaction energies (0.13 and 0.28 eV), whose searches probably found different products. The other 2 weren't compared. RPBE has no dispersion term, so can put a state that dispersion binds, as it does a large adsorbed molecule, far too high. The methods' agreement is therefore also counted without it."], "agreement": {"margin": 0.03, "all methods but RPBE": {"on_each_pair's_order": {"agree": 0, "disagree": 0, "too_close_to_tell": 1}}, "all methods": {"on_each_pair's_order": {"agree": 0, "disagree": 0, "too_close_to_tell": 1}}, "HSE06-D3(BJ) against r²SCAN+rVV10": {"on_each_pair's_order": {"agree": 0, "disagree": 0, "too_close_to_tell": 1}, "mean_difference": 0.13, "mean_absolute_difference_as_percent_of_the_mean_size": 8.1}, "rev-vdW-DF2 against r²SCAN+rVV10": {"on_each_pair's_order": {"agree": 0, "disagree": 0, "too_close_to_tell": 1}, "mean_difference": 0.12, "mean_absolute_difference_as_percent_of_the_mean_size": 7.5}, "RPBE against r²SCAN+rVV10": {"on_each_pair's_order": {"agree": 0, "disagree": 0, "too_close_to_tell": 1}, "mean_difference": 1.1, "mean_absolute_difference_as_percent_of_the_mean_size": 68.0}}}, {"quantity": "the reaction energy, in eV", "methods_and_checks": ["Plane-wave PAW DFT on slabs in VASP 6.6.1, with no zero-point terms. A learned potential proposed the structures, r²SCAN+rVV10 converged them, and any other method is a single point on those. Where 17 saddles from the same search were set against experiments, mostly for small molecules on silicon and metals, r²SCAN+rVV10's energy from the gas was off by 0.38 eV on average (70% of their mean size), and too low in 16. Against seven measured activation energies of eliminations from silanes, halodisilanes and germanes in the gas, r²SCAN+rVV10 with zero-point terms was off by 0.18 eV on average (8%), and missed our mark on the changes between like reactions (0.28 eV off, or about 100% of their mean size). On those molecules ωB97M-V (7%) and CCSD(T) (5%) met our marks. The highest step of one atom's removal didn't predict the measured activation energies of eight whole etches of Si and SiO₂, and missed our mark. Three of those, all by halogens or their atoms, had a stage for which no path to a stable product was found, and the other five were off by 0.8 eV on average (about 80%). These checks, and any counts of repeated searches, are from calculations in our DFT code, another code. The quickest 26 of 28 steps that were searched afresh in both codes had the same sort of outcome, though in one a search found only a part of the path. Their r²SCAN+rVV10 barriers and other energies differed by a mean 0.018 eV (under 2%), and by at most 0.05 eV but for two reaction energies (0.13 and 0.28 eV), whose searches probably found different products. The other 2 weren't compared. RPBE has no dispersion term, so can put a state that dispersion binds, as it does a large adsorbed molecule, far too high. The methods' agreement is therefore also counted without it."]}]}